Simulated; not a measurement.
{"formula": "RbAc2AlS5", "space_group": "I4/mcm", "property": "Bader charges", "method": {"name": "r²SCAN+rVV10, with Bader's analysis of the density", "program": "our DFT code", "known_error": "In our tests on over 100 crystals, our DFT code's and VASP's mean charges of an element differed by 0.01 e in the median, and by about 0.3 e at most, in perchlorates, where our DFT code's match a calculation with all the electrons."}, "notes": ["Sites are numbered by element in the order of the structure's list, and are given only where an element's atoms differ by 0.05 e or more.", "A Bader charge is not an oxidation state: in a salt it's usually smaller, and in an alloy it also counts how the atoms share the space.", "Our own script averages the atoms' charges, and gives any maximum of the density on a bond between two like atoms of a non-metal or metalloid to those atoms.", "The values leave out spin–orbit coupling.", "The remaining notes are on the crystal's structure and ground state.", "The gap in r²SCAN+rVV10 is typically 20 to 30% too narrow, by our tests."], "structure": {"cell": {"a": 8.316, "c": 13.592}, "sites": [["Rb", "4a", 0, 0, 0.25], ["Al", "4b", 0, 0.5, 0.25], ["Ac", "8h", 0.1677, 0.6677, 0], ["S", "4c", 0, 0, 0], ["S", "16l", 0.1404, 0.6404, 0.3603]], "relaxed_in": "r²SCAN+rVV10", "starting_structure": "a calculated one from the Alexandria database"}, "values": {"mean_charges_e": {"Rb": 0.82, "Al": 2.36, "Ac": 2.08, "S": -1.47}, "charges_of_unlike_sites_e": {"S1": -1.38, "S2": -1.49}, "mean_basin_volumes_Å3": {"Rb": 25.9, "Al": 5.0, "Ac": 23.8, "S": 31.3}}, "ground_state": {"method": "r²SCAN+rVV10", "program": "our DFT code", "energy_above_hull_meV_per_atom": 11, "magnetic_order": "none"}, "run_times": {"this_property": ["Our DFT code, r²SCAN+rVV10 single point with Bader charges (18 atoms, 5×5×5 k-mesh): 20 s on 16 vCPUs (Intel Xeon)."]}}